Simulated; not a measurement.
{"formula": "La2AgAu", "space_group": "P2_1/m", "property": "Bader charges", "method": {"name": "r²SCAN, with Bader's analysis of the density", "program": "our DFT code", "known_error": "In our tests on over 100 crystals, our DFT code's and VASP's mean charges of an element differed by 0.01 e in the median, and by about 0.3 e at most, in perchlorates, where our DFT code's match a calculation with all the electrons."}, "notes": ["A Bader charge is not an oxidation state: in a salt it's usually smaller, and in an alloy it also counts how the atoms share the space.", "Our own script averages the atoms' charges, and gives any maximum of the density on a bond between two like atoms of a non-metal or metalloid to those atoms.", "Electrons between the atoms, as in an electride, count as an atom's unless the density has a maximum there.", "The values leave out spin–orbit coupling."], "caution": "The crystal's structure or ground state is in some doubt; see the notes after the results.", "structure": {"cell": {"a": 5.978, "b": 4.915, "c": 7.672, "beta": 89.99}, "sites": [["La", "2e", 0.1364, 0.25, 0.3068], ["La", "2e", 0.3527, 0.25, 0.8243], ["Ag", "2e", 0.6321, 0.25, 0.4654], ["Au", "2e", 0.8458, 0.25, 0.9563]], "relaxed_in": "r²SCAN", "starting_structure": "a calculated one from the Open Quantum Materials Database"}, "values": {"mean_charges_e": {"La": 1.38, "Ag": -1.18, "Au": -1.57}, "mean_basin_volumes_Å3": {"La": 25.3, "Ag": 30.1, "Au": 31.9}}, "ground_state": {"method": "r²SCAN", "program": "our DFT code", "energy_above_hull_meV_per_atom": 0, "magnetic_order": "none"}, "notes_on_the_results": {"notes": ["The remaining notes are on the crystal's structure and ground state.", "Learned potentials relaxed some other structures of this formula and put them higher, and DFT didn't calculate them, so one may still be lower."]}, "run_times": {"this_property": ["Our DFT code, r²SCAN single point with Bader charges (8 atoms, 400 k-points): 14 s on 16 vCPUs (AMD EPYC)."]}}